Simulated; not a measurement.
{"formula": "K3Pt2O4", "space_group": "Cmcm", "property": "band gap and magnetic moments under pressure", "method": {"name": "r²SCAN, from cells of slightly less and more volume with the shape and atoms relaxed, at 0 K", "program": "dft", "known_error": "In our tests of r²SCAN on nine mostly stiff crystals without moments, the gap's dE/d ln V was on average 1.0 eV from the measured one and its dE/dP 7 meV per GPa, though a soft crystal's error per GPa can be many times that, and those tests say nothing of a magnet's slopes."}, "notes": ["The remaining notes are on the crystal's structure and ground state.", "The ground state's two gaps alone don't show whether spin–orbit coupling has inverted the bands.", "r²SCAN can choose the wrong magnetic order, or give one to a crystal that really has none."], "caution": "Some of these results are doubtful; see the notes after them.", "structure": {"cell": {"a": 6.06, "b": 9.278, "c": 11.522}, "sites": [["K", "4c", 0, 0.2825, 0.25], ["K", "8f", 0, 0.354, 0.5666], ["Pt", "4a", 0, 0, 0], ["Pt", "4c", 0, 0.9163, 0.25], ["O", "16h", 0.2094, 0.0878, 0.6139]], "relaxed_in": "r²SCAN", "starting_structure": "a measured one from the Crystallography Open Database"}, "values": {"gap_slope_with_pressure_meV_per_GPa": null, "gap_slope_with_log_volume_eV": null, "least_direct_gap_slope_with_log_volume_eV": null, "log_moment_slope_with_log_volume": 0.06, "hydrostatic_bulk_modulus_GPa": 43.6}, "ground_state": {"method": "r²SCAN", "program": "dft", "energy_above_hull_meV_per_atom": 0, "band_gap_eV": 0.06, "band_gap_with_spin_orbit_eV": 0.26, "magnetic_order": "ferromagnetic", "kind_of_order_is_decided_in_this_method": false}, "notes_on_the_results": {"notes": ["With 1% less and more volume (steps of 0.01 in ln V), and the shape and atoms relaxed, in the same magnetic order, the pressure changes by +0.45 and −0.42 GPa, which is a bulk modulus of 43.6 GPa. Each 1% of volume changes a by 0.33%, b by 0.46% and c by 0.20%.", "The r²SCAN gap falls under 0.05 eV, which counts as none, when stretched, so no slope is given. From the squeezed cell to the stretched one, the conduction bands begin 0.063, 0.057 and 0.049 eV above the top of the valence bands.", "The integral of the spin density's size, which is 0.12 μB per atom, changes by −0.06% when squeezed and by +0.06% when stretched, so d ln m/d ln V is 0.06. The net moment doesn't change.", "Spin–orbit coupling may invert the bands, and these values, which leave it out, could then be far off.", "The remaining notes are on the crystal's structure and ground state.", "The magnetic order is undecided, since the lowest states are too close to rank with confidence.", "In r²SCAN, a gap as narrow as this crystal's is often half the real one, or less."]}, "run_times": {"this_property": ["r²SCAN relaxation in a fixed cell, 6 runs (18 atoms, 288 k-points, spin-polarised): from 33 s (2 steps) to 63 s (4 steps) on 16 vCPUs (AMD EPYC), summing to 4.6 min.", "r²SCAN single point with band energies, 3 runs (18 atoms, 288 k-points, spin-polarised): from 47 s to 58 s (both of those: bands at 146 k-points) on 16 vCPUs (AMD EPYC), summing to 2.5 min.", "Together these used 1.9 vCPU-hours."]}}